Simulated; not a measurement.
{"formula": "Mg30CdZnO32", "space_group": "P4/mmm", "property": "lattice thermal conductivity", "of": {"temperature_K": 300}, "method": {"name": "the phonons' Boltzmann equation with three-phonon, four-phonon and isotope scattering, and wave-like tunnelling between branches, on forces from r²SCAN", "program": "The DFT code, phono3py 4.13 and FourPhonon 1.3, with our own scripts for the force constants", "known_error": "In our test of r²SCAN near 300 K on 44 crystals that are bonded in three dimensions, it lay typically 13% above single crystals' measured values and 50% above polycrystals', and one in ten was off by a factor of 2."}, "notes": ["Mg and Cd are ordered here on sites with like surroundings, over which a real sample may mix them at random. The conductivity is the ordered model's. Scattering by disorder is left out, so the disordered alloy's may be several times lower, above all where it mixes unlike masses.", "The conductivity is a mean over directions, for the perfect lattice as it is at 0 K, whether or not that survives to this temperature.", "The force constants were fitted to the forces in 22 randomly displaced supercells, with Born charges found by perturbation theory with r²SCAN.", "The strongest bonds set the cubic forces' share, which says little of a loosely held atom.", "The carriers' medians are weighted by the heat that each mode carries, and that of the free path needn't be the product of the other two. These medians follow whichever modes still carry the heat, so more scattering can raise them.", "Branches are counted from the lowest at each wavevector.", "The phonons' mesh has 125 wavevectors, and a listed mode's share of the heat is that of all its equivalent wavevectors together. The modes nearest Γ also stand for the longer waves that the mesh misses, so their shares, and those of the lowest frequencies, depend on the mesh.", "Tunnelling between branches is in the conductivity, and is left out of the shares of the heat and of the medians.", "This cell is nearly made up of copies of a smaller one, whose branches it folds together, so tunnelling's share isn't settled. In our test, on structures that a learned potential relaxed and with its forces, practically pure MgO, Si and AlN in cells of 16 to 64 atoms got 11 to 25% less conductivity than in their own cells, and up to 22% of it counted as tunnelling, against under 1%.", "An element's sites are numbered in the order in which the structure lists them.", "Wavevectors q are in the reciprocal axes of the conventional cell.", "The remaining notes are on the crystal's structure and ground state.", "The gap in r²SCAN is typically 20 to 30% too narrow, by our tests."], "values": {"conductivity_W_per_m_K": 22, "conductivity_by_axis_W_per_m_K": {"a": 21, "b": 21, "c": 23}, "isotopically_pure_conductivity_W_per_m_K": 23, "conductivity_in_100_nm_grains_W_per_m_K": 9.7, "conductivity_by_axis_within_one_100_nm_grain_W_per_m_K": {"a": 9.2, "b": 9.2, "c": 11}, "frequency_below_which_heat_is_carried_in_100_nm_grains_cm-1": {"50%": 187, "90%": 370}, "percent_of_heat_by_the_lowest_three_branches_in_100_nm_grains": 43, "lattice_thermal_diffusivity_mm2_per_s": 6.7, "isochoric_heat_capacity_MJ_per_m3_K": 3.28, "heat_carriers": {"median_free_path_nm": 270, "median_speed_km_per_s": 5.8, "median_lifetime_ps": 51, "percent_of_heat_capacity_that_carries_half_the_heat": 0.13}, "frequency_below_which_heat_is_carried_cm-1": {"50%": 67, "90%": 286}, "percent_of_heat_by_frequency_cm-1": {"0 to 50": 37, "50 to 100": 25, "100 to 150": 15, "150 to 200": 4, "200 to 250": 6, "250 to 300": 5, "300 to 350": 4, "over 350": 5}, "percent_of_heat_by_branch": {"1": 25, "2": 43, "3": 9, "4": 1, "5": 0, "6": 0, "7 to 192": 22}, "modes_that_carry_the_most_heat": [{"branch": 1, "at": "q = (1/5, 0, 0)", "equivalent_wavevectors": 4, "frequency_cm-1": 48, "speed_km_per_s": 5.9, "lifetime_ps": 170, "percent_of_heat": 12.2}, {"branch": 2, "at": "q = (1/5, 0, 0)", "equivalent_wavevectors": 4, "frequency_cm-1": 48, "speed_km_per_s": 5.9, "lifetime_ps": 170, "percent_of_heat": 12.2}, {"branch": 2, "at": "q = (1/5, 0, 1/5)", "equivalent_wavevectors": 8, "frequency_cm-1": 67, "speed_km_per_s": 5.8, "lifetime_ps": 82, "percent_of_heat": 9.9}, {"branch": 1, "at": "q = (0, 0, 1/5)", "equivalent_wavevectors": 2, "frequency_cm-1": 48, "speed_km_per_s": 5.9, "lifetime_ps": 180, "percent_of_heat": 6.5}, {"branch": 2, "at": "q = (0, 0, 1/5)", "equivalent_wavevectors": 2, "frequency_cm-1": 48, "speed_km_per_s": 5.9, "lifetime_ps": 180, "percent_of_heat": 6.5}, {"branch": 2, "at": "q = (1/5, 1/5, 0)", "equivalent_wavevectors": 4, "frequency_cm-1": 67, "speed_km_per_s": 5.8, "lifetime_ps": 90, "percent_of_heat": 5.4}, {"branch": 3, "at": "q = (1/5, 0, 1/5)", "equivalent_wavevectors": 8, "frequency_cm-1": 102, "speed_km_per_s": 8.3, "lifetime_ps": 13, "percent_of_heat": 3.0}, {"branch": 3, "at": "q = (1/5, 0, 0)", "equivalent_wavevectors": 4, "frequency_cm-1": 69, "speed_km_per_s": 8.6, "lifetime_ps": 11, "percent_of_heat": 1.6}], "heat_capacity_weighted_anharmonic_linewidth_percent_of_frequency": 0.92, "cubic_forces_at_classical_thermal_displacements_percent_of_harmonic": 12, "four_phonon_percent_of_heat_carrying_phonons_scattering": 4, "tunnelling_percent_of_conductivity": null}, "structure": {"cell": {"a": 8.461, "c": 8.45}, "sites": [["Mg", "1a", 0, 0, 0], ["Mg", "1b", 0, 0, 0.5], ["Mg", "2e", 0, 0.5, 0.5], ["Mg", "2f", 0, 0.5, 0], ["Mg", "4j", 0.2477, 0.2477, 0], ["Mg", "4k", 0.2499, 0.2499, 0.5], ["Mg", "8s", 0.2498, 0, 0.2503], ["Mg", "8t", 0.2473, 0.5, 0.2526], ["Cd", "1c", 0.5, 0.5, 0], ["Zn", "1d", 0.5, 0.5, 0.5], ["O", "2g", 0, 0, 0.2503], ["O", "2h", 0.5, 0.5, 0.2629], ["O", "4i", 0, 0.5, 0.2514], ["O", "4l", 0.2481, 0, 0], ["O", "4m", 0.2491, 0, 0.5], ["O", "4n", 0.2368, 0.5, 0], ["O", "4o", 0.2441, 0.5, 0.5], ["O", "8r", 0.2505, 0.2505, 0.2498]], "relaxed_in": "r²SCAN", "starting_structure": "a calculated one from the Materials Project"}, "ground_state": {"method": "r²SCAN", "program": "dft", "energy_above_hull_meV_per_atom": 17, "magnetic_order": "none"}, "notes_on_the_results": {"notes": ["The conductivity would be 4% higher without four-phonon scattering, and unchanged in the relaxation-time approximation.", "Our own correction for the longest sound waves, which phono3py's mesh samples poorly, gives 22% of the conductivity.", "The grains' walls are taken to scatter every phonon. The conductivity in grains includes 2.3 W/(m K) of tunnelling, which was calculated again with the walls' scattering added to the modes' widths. The values by axis within one grain include tunnelling.", "Tunnelling isn't calculated again for the mean values without four-phonon scattering and with one isotope of each element, but is held at 2.3 W/(m K).", "By the fitted force constants, the lowest optical mode at Γ is 139 cm⁻¹, moving the atoms mostly along c, with 64% of its kinetic energy on Cd, 14% on Mg, 12% on O and 10% on Zn; and the lowest mode of the waves that double the cell, at X, is 104 cm⁻¹, moving the atoms mostly along c, with 39% of its kinetic energy on Cd, 27% on Mg (14% on Mg8), 20% on O and 14% on Zn. A mode can be low because its atoms are heavy, so these shares needn't show which atom is held most loosely.", "A separate calculation of its harmonic spectrum, by frozen waves, found no imaginary mode at its own wavevectors."]}, "run_times": {"this_property": ["Drawing of randomly displaced supercells: 6 s on 4 vCPUs (AMD EPYC).", "r²SCAN single point, 26 runs: from 16 s (192 atoms, 2 k-points) to 53 s (320 atoms, 4 k-points) on 16 vCPUs (AMD EPYC), summing to 12 min.", "r²SCAN DFPT permittivity and Born charges with their ground state (64 atoms, 3×3×3 k-mesh, further k-points of its own for the field's response): 43 s on 16 vCPUs (AMD EPYC).", "phono3py and FourPhonon, phonon Boltzmann transport with three-phonon scattering and randomly sampled four-phonon processes, after a fit of force constants to given forces (64 atoms, 125 three-phonon q-points): 17 min on 16 vCPUs (AMD EPYC).", "Together these used 7.9 vCPU-hours."]}}